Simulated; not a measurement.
{"formula": "La3WC3", "space_group": "Cmcm", "property": "optical response and colour of a metal", "method": {"name": "r²SCAN", "program": "dft", "known_error": "In our tests on 21 metals, its reflectance near 633 nm missed the measured one by 4 percentage points in the median, but by 19 to 28 in copper, TiN and AuAl₂, and in an earlier test by 38 in VN."}, "notes": ["The spectrum is that of independent particles, without local fields or spin–orbit coupling. The free electrons' damping isn't calculated, but taken as 0.1 eV. The transitions between bands are smeared by 0.1 eV, and their lifetimes, which would smooth peaks and dips, are left out.", "A reflectance is a flat surface's at normal incidence, and the colour is that of its mirror reflection in daylight. They and ε are means over polarisations. The film is free-standing and has that mean ε, and the sunlight is AM1.5G. The sphere is far smaller than the wavelength, and a value for a range is a mean over photon energy.", "r²SCAN misplaces the f levels of La, so the transitions from or to them are unreliable.", "The lowest plasmon is taken as the first energy at which ε₁ rises through zero with an ε₂ under 2, or under 5 if that zero is sharp. The strongest peak of energy loss can lie far higher. Over 8 eV ε₁ often grazes zero, so the plasmon can be many eV wide, and another zero could have counted. Its energy hasn't been tested against measurement."], "values": {"unscreened_plasma_energy_of_free_electrons_eV": 2.3, "least_unscreened_plasma_energy_over_polarisations_eV": 1.33, "polarisation_of_plasmon_and_onset": "along c", "lowest_plasmon_eV": 11.99, "interband_onset_eV": null, "reflectance_percent": {"450 nm": 39, "550 nm": 41, "633 nm": 43, "650 nm": 42}, "permittivity_at_633_nm": {"ε1": 8.7, "ε2": 14}, "interband_ε2": {"0.5 eV": 14, "0.75 eV": 13, "1 eV": 10, "1.25 eV": 13, "1.5 eV": 12, "2 eV": 14, "3 eV": 9.6, "5 eV": 6.7}, "colour_CIELAB": {"L*": 70, "a*": 1, "b*": 3, "C*": 3}, "sunlight_absorbed_by_an_opaque_piece_percent": 58, "daylight_through_a_10_nm_film_percent": 34, "width_of_hyperbolic_range_eV": 0.24, "absorption_of_a_small_sphere_in_water_um2_per_um3": {"400 to 700 nm": 14, "700 to 1350 nm": 5.7}, "mean_interband_ε2_from_800_to_2500_nm": 12}, "structure": {"cell": {"a": 9.09, "b": 11.055, "c": 5.623}, "sites": [["La", "4c", 0, 0.1132, 0.25], ["La", "8g", 0.2047, 0.3831, 0.25], ["W", "4c", 0, 0.6957, 0.25], ["C", "4c", 0, 0.8749, 0.25], ["C", "8g", 0.1954, 0.6199, 0.25]], "relaxed_in": "r²SCAN", "starting_structure": "a guess, made by putting other elements into a structure that a learned potential had relaxed, and scaling its cell"}, "ground_state": {"method": "r²SCAN", "program": "dft", "energy_above_hull_meV_per_atom": 18, "magnetic_order": "none"}, "notes_on_the_results": {"notes": ["The free electrons' plasma energy is 2.30 eV (1.3 along a, 1.3 along b and 3.5 along c). The plasmon is given for light polarised along c, where the crystal conducts best. That polarisation's ε₁ first rises through zero at 0.96 eV, but with an ε₂ of 5.4 that is too damped to count as a plasmon. The lowest zero that is sharp, or has little loss, is the plasmon at 11.99 eV.", "Up to 8 eV, the mean ε₂ of the transitions between bands has local peaks of 13 at 1.3 eV and 14 at 2.0 eV. For light polarised along c, the ε₂ of the transitions between bands is already over 1 at 0.3 eV, the lowest energy that is looked at, so no onset is given. A clear window, in which it stays under 1 just above the plasmon, is looked for only where the plasmon lies under 5 eV.", "At 633 nm, by axis, ε is 5.5 + 19i along a, 11 + 10i along b and 9.4 + 13i along c. Depending on the polarisation, it reflects 49% along a, 38% along b and 41% along c, a contrast of 11 points.", "Between 0.5 and 5 eV, a small sphere of it in water absorbs with its most prominent peak at 0.90 eV, where its cross-section for each volume is 7.7 μm² per μm³ and ε is −3.1 + 5.3i for the polarisation that absorbs most. By 5 eV that cross-section has risen further, to 51. The sphere's plasmon needs ε₁ near −3.5 and a small ε₂.", "From 0.37 eV to 0.61 eV the crystal is hyperbolic: ε₁ is negative for one polarisation and positive for another, and in both larger in size than ε₂. The loss matters least at 0.48 eV, where ε is 22 + 19i along a, 14 + 16i along b and −36 + 20i along c. Its lower end is set by the positive ε₁, and just beyond it ε is 19 + 19i along a. Its upper end is set by the positive ε₁, and just beyond it ε is 21 + 21i along a."]}, "run_times": {"this_property": ["r²SCAN single point with independent-particle optics (14 atoms, 200 k-points, 100-point k-mesh for the optics, 224 bands, k·p interpolation between the k-points): 3.5 min on 4 vCPUs (AMD EPYC)."]}}